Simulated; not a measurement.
{"subject": "A step of wet etching: the Si–C bond of Si(OH)₃–C₂H₅, attacked in water by water, with 3 further water molecules", "context": "The cluster is a free molecule that stands for one site of a low-k film, as made or after a plasma, with no lattice to hold it. The etchant is met in rinses and every aqueous bath. Clusters and etchants are crossed systematically, so this needn't be a workable etch, and one step's rate isn't a film's etch rate.", "cluster_smiles": "C[CH2:2][Si:1](O)(O)O", "etchant_smiles": "[OH2:3]", "numbered_atoms": "1 is the centre, 2 leaves it, and 3 or an atom like it attacks. Protons on N, O, S and halogens are free to move, so the names are of the starting forms.", "total_charge": 0, "method": {"search": "A learned potential (OrbMol-v2), with a correction for the solvent that we fitted to DFT, searched at random for the complexes, intermediates and saddles, with protons passing directly or by way of the other molecules. It kept only paths on which the named etchant breaks the named bond, though a water may bind the centre too, and which leave the cluster's other bonds whole. So an attack by another of the molecules, on another bond or on a capping group may be faster. Most of that search ran on a quicker network that we taught to copy the potential, which then refined the lowest. All structures are closed shells, so no path by way of radicals, or of the solid's own electrons and holes, was searched.", "structures_and_vibrations": "B3LYP-D4 in PySCF, in a C-PCM continuum of water with SMD's radii (but at least 2 Å for metals), then converged the lowest candidates, followed each saddle downhill to both its ends by relaxations in short steps, and gave the vibrations, by differences of its forces. Its basis is def2-SVP on H to F, and def2-TZVP on heavier atoms without the main groups' f functions, with diffuse functions on N, chalcogens and halogens. Every structure, vibration and energy here is from DFT or beyond. ", "energies": "Final energies are single points by PySCF, in the def2-TZVPD basis with density fitting, in SMD's continuum of water at 25 °C, with SMD18's radii for Br and I and at least 2 Å for each metal. Elements past Kr have def2's scalar-relativistic core potentials, and there is no other relativity, no spin–orbit coupling and no counterpoise correction. The second continuum is C-PCM, with 1.2 times the van der Waals radii (1.32 Å for H, and at least 2.4 Å for metals) and no surface tensions. The values in a vacuum are on the same structures. There most ions with two or more negative charges don't bind their last electrons, which only the basis holds in. CCSD(T) is a composite estimate of its basis limit in a vacuum, with ωB97M-V's solvation energy added: Hartree–Fock in quadruple zeta, MP2's correlation extrapolated from triple and quadruple zeta (both by PySCF), and Psi4's DLPNO-CCSD(T) less its local MP2 in triple zeta, with its normal cut-offs, but for a tight one on pairs and looser ones on triples. The bases are jun-cc-pV(n+d)Z for H, B to F and Al to Cl, cc-pwCVnZ for the d block, and aug-cc-pwCVnZ less its highest diffuse shell for the heavier p block, with core potentials from Cu on. The d block's outer cores and the heavier p block's d shells are correlated, and other cores are frozen. On 14 small reactions of ours, the local approximation was 0.014 eV (0.6% of their mean size) from canonical CCSD(T) on average, and at most 0.04 eV (3%), and bound every complex a little too weakly.", "charges_and_bond_orders": "Charges, Wiberg's bond orders (both in intrinsic atomic orbitals) and frontier levels are ωB97M-V's in SMD. Atoms are numbered by their lines in that point's own structure, and angles are in degrees.", "free_energies": "A free energy adds to each method's energy the zero-point and thermal terms of a rigid rotor and harmonic oscillator, with Grimme's free-rotor entropy for soft modes, at 1 mol/L. Each state is the lowest arrangement that was found for it, with no symmetry number or entropy of conformers, so values are for one bond. Changes of conformer and of hydrogen bonds, the moves of protons away from an intermediate's centre or within the reactants' and products' complexes, and a metal's uptake of water are all taken to be fast.", "barriers_and_rates": "The barrier is the largest rise in free energy along the path, from the separate reactants, their complex, or any intermediate that is reached before that rise's top. B3LYP-D4, with estimated thermal terms, judges which minima off the path are so reached. But where such a minimum seemed deep enough to raise the barrier, and its way in lay within about 30 kJ/mol of that top, ωB97M-V at 25 °C settles it for all methods. Every method's barrier is along the path that is lowest by ωB97M-V, which needn't be its own lowest. Rates are Eyring's, with no tunnelling or recrossing. The continuum is that of pure water at 25 °C at every temperature, which is a rough stand-in for a hot or concentrated bath, and its own entropy is counted in the energy. Bringing molecules together costs a gas's entropy here, so a barrier from the separate reactants probably grows too fast with temperature, by roughly 15 kJ/mol in 100 K, and these rates give no reliable activation energy."}, "known_errors": "These calculations missed their check against measurements, in every method. On 31 measured rates of molecules in water, ωB97M-V's barriers are 13 kJ/mol (17%) off on average, which is over a hundredfold in rate. It orders 49 of 53 clearly different pairs of molecules' rates rightly, but its differences are about as far off as the measured ones are large. Against 19 etch rates of Si, Ge and their compounds, each taken as one site's barrier, it's 27 kJ/mol (30%) off, and orders only 16 of 21 clear pairs rightly, so it doesn't predict selectivities. Its 22 activation energies are 30 kJ/mol (51%) too low on average. No molecule tested an oxidation, fluoride's attack on Si, or any bond of Si or Ge but Si–O, and nothing tested HfO₂, ZrO₂, a low-k film or any III–V compound but AlN. In our own tests, three new searches in place of the one, with an earlier and less thorough way of following them up, moved 102 barriers by 4 kJ/mol (6%) on average, 13 of them by over 10, and by at most 26. Converging and vibrating the structures again in a triple-zeta basis on every atom moved 21 smaller cases' barriers by 1.2 kJ/mol (1.4%) on average, and by at most 4. The forces leave out the grid's response. Adding it, on a finer grid, moved 34 structures' free energies by 0.3 kJ/mol on average (0.4% of a typical barrier), and by at most 3.", "separate_reactants": {"about": "The zero of every level is the cluster alone at 1 mol/L, and the etchant together with its waters at 13.8 mol/L, which is pure water's 55.3 shared among such clusters, each in the continuum.", "cluster": {"centre": "Si3", "centre's_charge": 1.85, "centre's_neighbours": [{"atoms": "Si3–C2", "group": "CH₂(C), which leaves", "length_ang": 1.85, "bond_order": 0.78, "charge": -0.76}, {"atoms": "Si3–O4", "group": "OH", "length_ang": 1.651, "bond_order": 0.74, "charge": -0.92, "hydrogen_bonds_accepted": 0, "angle_from_the_leaving_atom": 114}, {"atoms": "Si3–O5", "group": "OH", "length_ang": 1.651, "bond_order": 0.75, "charge": -0.92, "hydrogen_bonds_accepted": 0, "angle_from_the_leaving_atom": 107}, {"atoms": "Si3–O6", "group": "OH", "length_ang": 1.65, "bond_order": 0.74, "charge": -0.91, "hydrogen_bonds_accepted": 0, "angle_from_the_leaving_atom": 114}], "highest_filled_eV": -10.55, "lowest_empty_eV": 0.738}, "etchant_with_its_waters": {"molecules": "4 H₂O", "highest_filled_eV": -11.552}}, "mechanism": "dissociative: the bond breaks before the new group binds", "lowest_path_found": [{"point": "the reactants' complex", "molecules": "SiC₂H₈O₃ + 4 H₂O", "free_energy_at_25_C_kJ_per_mol": {"ωB97M-V": 14.6, "PBE0-D3(BJ)": 10.7, "r²SCAN-D4": 9.3, "LC-ωPBE-D3(BJ)": 17.5, "CCSD(T)": 16.5, "ωB97M-V in C-PCM": 11.9}, "energy_without_thermal_terms_by_ωB97M-V_kJ_per_mol": -40.6, "centre": "Si3", "centre's_charge": 1.82, "centre's_neighbours": [{"atoms": "Si3–C2", "group": "CH₂(C), which leaves", "length_ang": 1.849, "bond_order": 0.8, "charge": -0.74}, {"atoms": "Si3–O4", "group": "OH", "length_ang": 1.643, "bond_order": 0.77, "charge": -0.94, "hydrogen_bonds_accepted": 0, "angle_from_the_leaving_atom": 109}, {"atoms": "Si3–O5", "group": "OH", "length_ang": 1.638, "bond_order": 0.79, "charge": -0.94, "hydrogen_bonds_accepted": 0, "angle_from_the_leaving_atom": 110}, {"atoms": "Si3–O6", "group": "OH", "length_ang": 1.675, "bond_order": 0.68, "charge": -0.89, "hydrogen_bonds_accepted": 1, "angle_from_the_leaving_atom": 112}]}, {"point": "saddle 1", "what": "Between the two ends of its descents, Si3–C2 breaks, H19 moves from O7 to C2, H20 moves from O8 to O7 and H21 moves from O4 to O8.", "unstable_mode_per_cm": "1056i", "that_mode_mostly_changes": ["O7–H19", "C2–H19"], "free_energy_at_25_C_kJ_per_mol": {"ωB97M-V": 205.5, "PBE0-D3(BJ)": 192.6, "r²SCAN-D4": 178.0, "LC-ωPBE-D3(BJ)": 205.3, "CCSD(T)": 217.8, "ωB97M-V in C-PCM": 210.6}, "energy_without_thermal_terms_by_ωB97M-V_kJ_per_mol": 157.5, "centre": "Si3", "centre's_charge": 1.84, "centre's_neighbours": [{"atoms": "Si3–C2", "group": "CH₃(C), which leaves", "length_ang": 2.045, "bond_order": 0.42, "charge": -0.73}, {"atoms": "Si3–O4", "group": "O", "length_ang": 1.571, "bond_order": 1.04, "charge": -1.07, "hydrogen_bonds_accepted": 2, "angle_from_the_leaving_atom": 111}, {"atoms": "Si3–O5", "group": "OH", "length_ang": 1.635, "bond_order": 0.76, "charge": -0.93, "hydrogen_bonds_accepted": 0, "angle_from_the_leaving_atom": 105}, {"atoms": "Si3–O6", "group": "OH", "length_ang": 1.647, "bond_order": 0.74, "charge": -0.91, "hydrogen_bonds_accepted": 0, "angle_from_the_leaving_atom": 101}], "other_changing_bonds": [{"atoms": "C2–H19", "length_ang": 1.303, "bond_order": 0.48}, {"atoms": "O7–H19", "length_ang": 1.397, "bond_order": 0.28}]}, {"point": "intermediate 1", "what": "an intermediate with the bond broken and nothing in its place", "molecules": "SiH₂O₃ + C₂H₆ + 4 H₂O", "free_energy_at_25_C_kJ_per_mol": {"ωB97M-V": 118.8, "PBE0-D3(BJ)": 114.4, "r²SCAN-D4": 103.3, "LC-ωPBE-D3(BJ)": 126.4, "CCSD(T)": 124.5, "ωB97M-V in C-PCM": 115.1}, "energy_without_thermal_terms_by_ωB97M-V_kJ_per_mol": 77.2, "centre": "Si3", "centre's_charge": 1.9, "centre's_neighbours": [{"atoms": "Si3–C2", "group": "CH₃(C), which leaves", "length_ang": 3.147, "bond_order": 0, "charge": -0.48}, {"atoms": "Si3–O4", "group": "OH", "length_ang": 1.589, "bond_order": 0.91, "charge": -0.9, "hydrogen_bonds_accepted": 0, "angle_from_the_leaving_atom": 93}, {"atoms": "Si3–O5", "group": "O", "length_ang": 1.542, "bond_order": 1.19, "charge": -1.03, "hydrogen_bonds_accepted": 2, "angle_from_the_leaving_atom": 89}, {"atoms": "Si3–O6", "group": "OH", "length_ang": 1.589, "bond_order": 0.91, "charge": -0.9, "hydrogen_bonds_accepted": 0, "angle_from_the_leaving_atom": 92}]}, {"point": "held point 1", "what": "No lower saddle was found for this part, in which Si3–O7 forms. In its place this is the structure relaxed with Si3–O7 held apart, from which DFT falls to the bonded side when it's let go.", "force_left_on_that_bond_eV_per_ang": 0.06, "free_energy_at_25_C_kJ_per_mol": {"ωB97M-V": 131.9, "PBE0-D3(BJ)": 131.6, "r²SCAN-D4": 122.0, "LC-ωPBE-D3(BJ)": 140.0, "CCSD(T)": 134.6, "ωB97M-V in C-PCM": 139.1}, "energy_without_thermal_terms_by_ωB97M-V_kJ_per_mol": 99.4, "centre": "Si3", "centre's_charge": 1.9, "centre's_neighbours": [{"atoms": "Si3–C2", "group": "CH₃(C), which leaves", "length_ang": 4.065, "bond_order": 0, "charge": -0.47}, {"atoms": "Si3–O4", "group": "O", "length_ang": 1.534, "bond_order": 1.25, "charge": -1.06, "hydrogen_bonds_accepted": 1, "angle_from_the_leaving_atom": 109}, {"atoms": "Si3–O5", "group": "OH", "length_ang": 1.595, "bond_order": 0.87, "charge": -0.9, "hydrogen_bonds_accepted": 0, "angle_from_the_leaving_atom": 61}, {"atoms": "Si3–O6", "group": "OH", "length_ang": 1.592, "bond_order": 0.88, "charge": -0.91, "hydrogen_bonds_accepted": 0, "angle_from_the_leaving_atom": 101}, {"atoms": "Si3–O7", "group": "OH₂", "length_ang": 3.768, "bond_order": 0, "charge": -0.85, "hydrogen_bonds_accepted": 0, "angle_from_the_leaving_atom": 162}]}, {"point": "the products' complex", "molecules": "SiH₄O₄ + C₂H₆ + 3 H₂O", "free_energy_at_25_C_kJ_per_mol": {"ωB97M-V": -76.7, "PBE0-D3(BJ)": -73.3, "r²SCAN-D4": -83.3, "LC-ωPBE-D3(BJ)": -71.9, "CCSD(T)": -76.5, "ωB97M-V in C-PCM": -73.3}, "energy_without_thermal_terms_by_ωB97M-V_kJ_per_mol": -127.3, "centre": "Si3", "centre's_charge": 1.94, "centre's_neighbours": [{"atoms": "Si3–C2", "group": "CH₃(C), which leaves", "length_ang": 3.916, "bond_order": 0, "charge": -0.48}, {"atoms": "Si3–O4", "group": "OH", "length_ang": 1.623, "bond_order": 0.78, "charge": -0.94, "hydrogen_bonds_accepted": 0}, {"atoms": "Si3–O5", "group": "OH", "length_ang": 1.636, "bond_order": 0.75, "charge": -0.91, "hydrogen_bonds_accepted": 0}, {"atoms": "Si3–O6", "group": "OH", "length_ang": 1.629, "bond_order": 0.77, "charge": -0.94, "hydrogen_bonds_accepted": 0}, {"atoms": "Si3–O8", "group": "OH", "length_ang": 1.658, "bond_order": 0.7, "charge": -0.89, "hydrogen_bonds_accepted": 1}]}], "barrier": {"at_25_C_kJ_per_mol": {"ωB97M-V": 205.5, "PBE0-D3(BJ)": 192.6, "r²SCAN-D4": 178.0, "LC-ωPBE-D3(BJ)": 205.3, "CCSD(T)": 217.8, "ωB97M-V in C-PCM": 210.6}, "range_over_the_methods_kJ_per_mol": 39.8, "that_range_as_percent_of_ωB97M-V's_barrier": 19, "by_ωB97M-V_it_runs": "from the separate reactants to saddle 1", "its_parts_by_ωB97M-V_kJ_per_mol": {"energy_in_a_vacuum": 146.4, "the_continuum": 11.1, "zero_point_energy": 0.5, "thermal_enthalpy": -3.8, "minus_T_times_entropy": 51.3}, "the_same_rise_by_the_structures'_B3LYP-D4_kJ_per_mol": 195.6}, "rates": [{"celsius": 25, "barrier_by_ωB97M-V_kJ_per_mol": 205.5, "log10_of_the_rate_per_second_in_pure_water": {"ωB97M-V": -23.2, "PBE0-D3(BJ)": -21.0, "r²SCAN-D4": -18.4, "LC-ωPBE-D3(BJ)": -23.2, "CCSD(T)": -25.4, "ωB97M-V in C-PCM": -24.1}}, {"celsius": 80, "barrier_by_ωB97M-V_kJ_per_mol": 215.2, "log10_of_the_rate_per_second_in_pure_water": {"ωB97M-V": -19.0, "PBE0-D3(BJ)": -17.1, "r²SCAN-D4": -14.9, "LC-ωPBE-D3(BJ)": -18.9, "CCSD(T)": -20.8, "ωB97M-V in C-PCM": -19.7}}, {"celsius": 160, "barrier_by_ωB97M-V_kJ_per_mol": 229.5, "log10_of_the_rate_per_second_in_pure_water": {"ωB97M-V": -14.7, "PBE0-D3(BJ)": -13.2, "r²SCAN-D4": -11.4, "LC-ωPBE-D3(BJ)": -14.7, "CCSD(T)": -16.2, "ωB97M-V in C-PCM": -15.3}}], "another_path": {"mechanism": "direct: no adduct of the new group was found to lie on the path", "points": ["the reactants' complex", {"point": "saddle 2", "what": "Between the two ends of its descents, Si3–O9 forms, Si3–C2 breaks, H19 moves from O7 to C2, H22 moves from O8 to O7 and H24 moves from O9 to O8.", "unstable_mode_per_cm": "1350i", "that_mode_mostly_changes": ["O7–H19", "C2–H19"], "free_energy_at_25_C_kJ_per_mol": {"ωB97M-V": 206.9, "PBE0-D3(BJ)": 200.0, "r²SCAN-D4": 184.4, "LC-ωPBE-D3(BJ)": 206.4, "CCSD(T)": 218.9, "ωB97M-V in C-PCM": 211.7}, "energy_without_thermal_terms_by_ωB97M-V_kJ_per_mol": 151.4, "centre": "Si3", "centre's_charge": 1.81, "centre's_neighbours": [{"atoms": "Si3–C2", "group": "CH₂(C), which leaves", "length_ang": 2.099, "bond_order": 0.43, "charge": -0.7}, {"atoms": "Si3–O4", "group": "OH", "length_ang": 1.684, "bond_order": 0.7, "charge": -0.92, "hydrogen_bonds_accepted": 0, "angle_from_the_leaving_atom": 111}, {"atoms": "Si3–O5", "group": "OH", "length_ang": 1.733, "bond_order": 0.62, "charge": -0.95, "hydrogen_bonds_accepted": 0, "angle_from_the_leaving_atom": 84}, {"atoms": "Si3–O6", "group": "OH", "length_ang": 1.702, "bond_order": 0.67, "charge": -0.88, "hydrogen_bonds_accepted": 1, "angle_from_the_leaving_atom": 132}, {"atoms": "Si3–O9", "group": "OH", "length_ang": 1.747, "bond_order": 0.58, "charge": -0.89, "hydrogen_bonds_accepted": 1, "angle_from_the_leaving_atom": 90}], "other_changing_bonds": [{"atoms": "C2–H19", "length_ang": 1.392, "bond_order": 0.4}, {"atoms": "O7–H19", "length_ang": 1.262, "bond_order": 0.39}]}, "the products' complex"], "barrier_at_25_C_kJ_per_mol": {"ωB97M-V": 206.9, "PBE0-D3(BJ)": 200.0, "r²SCAN-D4": 184.4, "LC-ωPBE-D3(BJ)": 206.4, "CCSD(T)": 218.9, "ωB97M-V in C-PCM": 211.7}}, "net_reaction": {"about": "That bond's reaction with the neutral reagent, between separate molecules in the continuum with no explicit water, each at 1 mol/L but for water, which is pure. Against eight measured equilibria, ωB97M-V's net reactions are 28 kJ/mol (109%) too favourable for the four in which HF replaces a borate's OH, and 6 (47%) off on average for the rest.", "smiles": "CC[Si](O)(O)O + O >> CC + O[Si](O)(O)O", "free_energy_at_25_C_kJ_per_mol": {"ωB97M-V": -106.8, "PBE0-D3(BJ)": -101.6, "r²SCAN-D4": -111.6, "LC-ωPBE-D3(BJ)": -101.7, "CCSD(T)": -107.7, "ωB97M-V in C-PCM": -113.2}, "energy_without_thermal_terms_by_ωB97M-V_kJ_per_mol": -96.1}, "other_saddles_or_held_points": {"about": "These are the structures' own B3LYP-D4 energies, with no thermal terms, above the reactants' complex. None is on the paths above.", "list": [{"between": ["the reactants' complex", "an adduct"], "is_a_saddle": true, "energy_kJ_per_mol": 109.2, "changing_bonds_ang": ["Si–O 1.83", "O–H 1.21", "O–H 1.21", "O–H 1.06", "O–H 1.44"]}, {"between": ["the products' complex", "an adduct"], "is_a_saddle": true, "energy_kJ_per_mol": 215.6, "changing_bonds_ang": ["C–Si 2.12", "C–H 1.40", "O–H 1.25"]}]}, "starts_in_the_search": 8684, "series": ["Si(OH)₃ bound to an organic group, in which what changes is the group that leaves", "Si(OH)₃–C₂H₅ with each etchant"], "structures_ang": {"the separate cluster": ["C 0.640 1.720 -0.359", "C -0.434 0.664 -0.672", "Si -0.291 -0.899 0.307", "O -0.434 -0.674 1.936", "O 1.170 -1.565 -0.078", "O -1.525 -1.962 0.047", "H 0.486 2.636 -0.952", "H 0.624 2.011 0.705", "H 1.652 1.346 -0.582", "H -1.442 1.075 -0.488", "H -0.408 0.397 -1.744", "H 0.178 -0.059 2.366", "H 1.438 -2.386 0.362", "H -1.655 -2.305 -0.849"], "the reactants' complex": ["C -0.963 -0.962 3.527", "C -0.139 0.249 3.055", "Si 0.160 0.317 1.232", "O 0.979 -1.032 0.776", "O 0.955 1.698 0.848", "O -1.275 0.403 0.371", "O 1.566 1.769 -1.797", "O -1.153 1.247 -2.245", "O -0.372 -1.119 -3.402", "O 1.823 -1.030 -1.809", "H -0.459 -1.912 3.287", "H -1.956 -0.986 3.050", "H -1.123 -0.938 4.617", "H -0.640 1.189 3.344", "H 0.844 0.263 3.560", "H 1.297 -1.097 -0.161", "H 1.231 1.810 -0.101", "H -1.866 -0.364 0.411", "H 0.634 1.750 -2.104", "H 1.848 0.832 -1.882", "H -1.900 1.801 -2.513", "H -0.766 -0.286 -3.049", "H -1.011 -1.815 -3.184", "H -1.309 1.007 -1.300", "H 2.536 -1.614 -2.108", "H 1.059 -1.183 -2.424"], "saddle 1": ["C 0.912 2.444 1.141", "C 0.162 2.018 -0.126", "Si -1.215 0.568 0.304", "O -0.585 -0.586 1.163", "O -1.902 0.212 -1.137", "O -2.370 1.464 1.061", "O 1.438 -0.077 -1.186", "O 1.995 -1.116 1.227", "O -0.390 -1.799 -2.219", "O -0.721 -3.054 0.140", "H 1.192 3.507 1.094", "H 1.832 1.853 1.260", "H 0.306 2.300 2.049", "H 0.729 2.324 -1.029", "H -0.739 2.626 -0.325", "H -0.420 -2.300 -3.047", "H -1.466 -0.489 -1.678", "H -2.309 1.537 2.025", "H 0.611 0.910 -0.645", "H 1.803 -0.553 -0.390", "H 1.010 -0.944 1.315", "H 2.092 -2.079 1.273", "H -0.525 -2.444 -1.474", "H 0.893 -0.746 -1.674", "H -1.604 -3.421 0.297", "H -0.726 -2.155 0.580"], "intermediate 1": ["C -1.370 1.690 -1.432", "C -1.148 1.902 0.064", "Si 1.251 -0.051 0.643", "O 1.388 0.437 2.149", "O 0.366 -1.227 0.183", "O 2.219 0.767 -0.315", "O -1.346 -2.253 2.034", "O 2.147 0.195 -2.828", "O 0.331 -1.797 -2.477", "O -0.155 -0.671 3.892", "H -1.154 2.608 -2.002", "H -2.413 1.403 -1.643", "H -0.722 0.894 -1.831", "H -1.789 2.703 0.466", "H -0.109 2.214 0.278", "H 0.809 0.004 2.874", "H -0.777 -1.918 1.295", "H 2.231 0.555 -1.317", "H -0.670 -1.304 3.325", "H -2.248 -1.982 1.805", "H 1.501 -0.560 -2.845", "H 2.984 -0.170 -3.157", "H -0.544 -1.572 -2.828", "H 0.266 -1.639 -1.500", "H -1.377 0.993 0.643", "H 0.329 -1.223 4.526"], "held point 1": ["C 1.387 1.112 1.997", "C 0.830 0.459 3.259", "Si 0.603 -0.489 -0.688", "O 1.872 -1.244 -1.105", "O -0.446 -1.137 0.324", "O 0.220 0.924 -1.315", "O -0.700 -1.725 -4.000", "O -2.365 0.286 1.450", "O -1.862 2.212 -0.477", "O 1.999 -2.289 -3.600", "H 2.119 1.902 2.230", "H 1.925 0.376 1.370", "H 0.589 1.579 1.399", "H 1.631 0.012 3.869", "H 0.112 -0.340 3.014", "H -2.104 0.504 2.360", "H -1.205 -0.618 0.727", "H -0.720 -0.780 -4.210", "H 0.304 1.196 3.887", "H 0.259 -1.937 -3.909", "H 2.149 -3.243 -3.519", "H -3.235 -0.140 1.524", "H -0.613 1.434 -1.022", "H -2.580 2.268 -1.128", "H 2.029 -1.943 -2.671", "H -2.197 1.620 0.234"], "the products' complex": ["C -2.276 -1.175 -1.502", "C -1.215 -1.656 -2.491", "Si 1.631 0.171 -0.516", "O 2.889 0.799 0.295", "O 2.291 -0.455 -1.875", "O 0.484 1.244 -0.947", "O -0.001 0.285 2.776", "O 0.974 -0.987 0.473", "O 2.323 1.779 2.739", "O -1.352 1.848 0.934", "H -3.012 -0.514 -1.989", "H -1.825 -0.608 -0.672", "H -2.829 -2.021 -1.063", "H -0.472 -2.307 -2.000", "H -0.668 -0.809 -2.939", "H 0.220 -1.495 0.134", "H 1.467 1.319 2.907", "H -0.347 -0.240 3.514", "H -1.663 -2.232 -3.317", "H 1.693 -0.750 -2.578", "H 0.311 -0.357 2.100", "H -0.220 1.481 -0.284", "H 2.102 2.722 2.712", "H -2.210 1.457 0.708", "H -1.018 1.308 1.687", "H 2.722 1.193 1.193"], "saddle 2": ["C -1.370 -1.917 0.976", "C -1.491 -0.617 0.172", "Si -0.405 1.154 0.472", "O -1.150 2.138 1.618", "O -1.316 1.712 -0.892", "O 1.031 1.737 -0.231", "O 0.563 -1.195 -1.328", "O 2.217 -1.543 0.718", "O 0.550 0.346 1.693", "O 1.547 0.846 -2.732", "H -2.350 -2.412 1.062", "H -0.681 -2.628 0.494", "H -1.000 -1.741 1.996", "H -2.037 -0.769 -0.774", "H -2.194 0.049 0.709", "H -1.839 2.704 1.241", "H -0.966 2.534 -1.264", "H 1.819 1.591 0.312", "H -0.338 -0.686 -0.606", "H 0.917 -0.505 -1.962", "H 3.108 -1.171 0.640", "H 1.306 -1.406 -0.688", "H 0.061 0.041 2.470", "H 1.681 -0.850 1.191", "H 1.395 1.361 -1.900", "H 0.942 1.227 -3.386"]}, "run_times": ["search by a learned potential (OrbMol-v2) plus a model of solvation (26 atoms): 689 s on 32 vCPUs (AMD EPYC).", "convergence of saddles, with the descents to their ends, by B3LYP-D4 in C-PCM water, in PySCF, 5 runs (26 atoms): 412 to 537 s each on 8 vCPUs (AMD EPYC, Intel Xeon).", "relaxation of the lowest candidates by B3LYP-D4 in C-PCM water, in PySCF, 3 runs (26 atoms): 345 to 403 s each on 8 vCPUs (AMD EPYC, Intel Xeon).", "vibrations by B3LYP-D4 in C-PCM water, in PySCF, 6 runs (26 atoms): 494 to 694 s each on 16 vCPUs (AMD EPYC).", "def2-TZVPD single points in PySCF, in four functionals in SMD water, and in ωB97M-V also in C-PCM and a vacuum, 12 runs (3 to 26 atoms): 18 to 944 s each on 4 vCPUs (AMD EPYC, Intel Xeon).", "search by a learned potential (OrbMol-v2) plus a model of solvation, 2 runs (12 to 14 atoms): 41 to 287 s each on 16 vCPUs (AMD EPYC).", "relaxation of the lowest candidates by B3LYP-D4 in C-PCM water, in PySCF, 5 runs (3 to 14 atoms): 17 to 283 s each on 4 vCPUs (AMD EPYC).", "vibrations by B3LYP-D4 in C-PCM water, in PySCF, 5 runs (3 to 14 atoms): 7 to 246 s each on 4 vCPUs (AMD EPYC, Intel Xeon).", "search by a learned potential (OrbMol-v2) plus a model of solvation, 3 runs (3 to 9 atoms): 10 to 208 s each on 4 vCPUs (AMD EPYC)."]}